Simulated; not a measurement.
{"formula": "GaAlSeS", "space_group": "P3m1", "property": "large polarons", "method": {"name": "r²SCAN+rVV10, by Fröhlich's model and Feynman's solution of it, from the band masses, the Born charges and the vibrations at Γ, with the response to a field in r²SCAN", "program": "dft", "known_error": "In our tests on six simple semiconductors and halides, the electrons' coupling lay within 20% of the value that follows from measurements in five (listed by Devreese, arXiv:cond-mat/0004497) and was half of it in CuCl (whose measured phonon we took from memory), and holes, edges of d or f bands and compounds of Pb, Bi or Po weren't tested."}, "notes": ["Spin–orbit coupling is left out. Where an edge is made of the levels of Se, other than s levels, it can change that carrier's mass severalfold, and the other values change with the mass.", "Masses are in electron masses, at the polar phonons' energy from each band edge, and α is the Fröhlich coupling. The model leaves out short-range forces, which can trap a carrier whatever its α.", "The remaining notes are on the crystal's structure and ground state.", "The gap in r²SCAN+rVV10 is typically 20 to 30% too narrow, by our tests."], "values": {"electron_frohlich_coupling": 0.587, "electron_polaron_binding_meV": 25, "electron_polaron_mass_m_e": 0.59, "hole_frohlich_coupling": 0.806, "hole_polaron_binding_meV": 34, "hole_polaron_mass_m_e": 0.71, "mean_longitudinal_polar_phonon_meV": 42}, "structure": {"cell": {"a": 3.673, "c": 7.95}, "sites": [["Ga", "1a", 0, 0, 0], ["Al", "1a", 0, 0, 0.312], ["Se", "1b", "1/3", "2/3", 0.848], ["S", "1c", "2/3", "1/3", 0.4346]], "relaxed_in": "r²SCAN+rVV10", "starting_structure": "a calculated one from the Alexandria database"}, "ground_state": {"method": "r²SCAN+rVV10", "program": "dft", "energy_above_hull_meV_per_atom": 67, "magnetic_order": "none"}, "notes_on_the_results": {"notes": ["ε∞ is 5.89 and ε₀ is 7.95, and 1/ε∞ − 1/ε₀, as a mean over directions, is 0.0420. The longitudinal polar modes that screen most lie between 28 and 54 meV.", "Electrons, at L: the conductivity mass is 0.53, and α uses ⟨√m⟩² = 0.59. Summed over the polar modes, α is 0.59, and with a mean phonon of 42 meV the length √(ħ/2mω) is 12.5 Å. The polaron is bound by 24.6 meV, and its mass is 0.59. With the band's anisotropy, the coupling is taken to add to the polaron's mass as α = 0.66 would in a round band. By direction and band, the masses run from about 0.32 to 1.5 or more, so one mass stands for them only roughly.", "Holes, at A: the conductivity mass is 0.56, and α uses ⟨√m⟩² = 0.98. Summed over the polar modes, α is 0.81, and with a mean phonon of 42 meV the length √(ħ/2mω) is 9.6 Å. The polaron is bound by 34.0 meV, and its mass is 0.71. With the band's anisotropy, the coupling is taken to add to the polaron's mass as α = 1.37 would in a round band. By direction and band, the masses run from about 0.18 to 3.8 or more, so one mass stands for them only roughly."]}, "run_times": {"this_property": ["r²SCAN+rVV10 finite-difference Γ-point phonons with their ground state (4 atoms, 243 k-points): 19 s on 16 vCPUs (Intel Xeon).", "r²SCAN DFPT permittivity and Born charges with their ground state (4 atoms, 243 k-points, further k-points of its own for the field's response): 41 s on 4 vCPUs (Intel Xeon).", "r²SCAN+rVV10 single point with band energies, 2 runs (4 atoms, 108 k-points): 5 s (bands at 98 k-points) and 5 s (bands at 56 k-points) on 4 vCPUs.", "Together these used 8.5 vCPU-minutes."]}}